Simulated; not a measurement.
{"formula": "Ba2LaNpO6", "space_group": "P2_1/c", "property": "magnetic ordering temperature, exchange couplings and magnons", "method": {"name": "r²SCAN+U (U = 1 eV on Np) fit to collinear orders' energies, with a classical Monte Carlo", "program": "The DFT code and UppASD 6.0.2", "known_error": "Our tests had too few crystals with such spins to give its error."}, "notes": ["The couplings are from the energies of collinear orders, with the relaxed crystal held. 17 runs were made, in cells of up to 40 atoms. The k-meshes have 16 to 36 points.", "The Curie–Weiss temperature is much rougher than an ordering temperature, and can have the wrong sign where couplings compete.", "With the same couplings, quantum spins S would have mean-field and Curie–Weiss temperatures (S + 1)/S times as large as these classical ones.", "With a U the couplings and magnons may still be too strong. Classical spins order too low, which can hide that in the temperature.", "The remaining notes are on the crystal's structure and ground state.", "The ground state's moments on neptunium are the spins alone, without the orbital moments that spin–orbit coupling brings. The real moments on neptunium, and their order, may be quite different, or they may vanish.", "With spin–orbit coupling a gap in r²SCAN+U is usually too narrow, so it needn't be nearer the real one than the gap without.", "r²SCAN+U can choose the wrong magnetic order, or give one to a crystal that really has none."], "caution": "The crystal's structure or ground state is in some doubt; see the notes after the results.", "values": {"neel_temperature_K": null}, "structure": {"cell": {"a": 6.282, "b": 6.283, "c": 10.823, "beta": 124.98}, "sites": [["Ba", "4e", 0.2565, 0.0285, 0.7501], ["La", "2a", 0, 0, 0], ["Np", "2d", 0.5, 0, 0.5], ["O", "4e", 0.1778, 0.0248, 0.2642], ["O", "4e", 0.2717, 0.6993, 0.0418], ["O", "4e", 0.3473, 0.2282, 0.0474]], "relaxed_in": "r²SCAN+U (U = 1 eV on Np)", "starting_structure": "a calculated one from the Alexandria database"}, "ground_state": {"method": "r²SCAN+U", "program": "dft", "energy_above_hull_meV_per_atom": 0, "magnetic_order": "antiferromagnetic"}, "notes_on_the_results": {"notes": ["Because of the f moments of Np, none of the figures below is given as a value.", "They are fitted to E = −Σ J e·e over pairs of unit vectors, so a positive J favours parallel spins. There are 6 couplings, out to 8.9 Å, which take in those of longer bonds. The fit has no separate term for one bond within that reach, at 8.88 Å, so its coupling is either missing or taken in by others. The fit misses the energies by 0.00 meV per spin, where those energies span 0.78 meV per spin. The spins are Np 2.0 μB, by the orders' net moments. Spin–orbit coupling is left out, and the functional describes the f moments of Np badly, so what follows may be far from the truth.", "The chief couplings in meV, each with the first atom's number of such neighbours and how their spins lie: Np–Np −0.03 (4 at 6.26 Å, opposed), −0.02 (4 at 6.29 Å, parallel), +0.01 (2 at 6.29 Å, opposed), 0.00 (2 at 6.29 Å, parallel), −0.11 (2 at 8.87 Å, opposed), −0.23 (2 at 8.88 Å, opposed).", "All of one atom's couplings add up to: Np +0.72 meV. In such a sum each counts as positive where it favours this order. In the model, parallel spins lie 0.78 meV per spin above this order, with the structure held.", "In the model this order is stable against every small turn, so no spiral, canting or other order lies lower.", "In a classical Monte Carlo (UppASD) it orders at 1.8 K, against 2.8 K in mean field. The order's stiffness depends on distant couplings, which stand in for all longer ones, so the Monte Carlo's figure is rough. The Curie–Weiss temperature is −3.2 K for these classical spins.", "Magnons, by UppASD's linear spin-wave theory without anisotropy: their band is 0.78 meV wide, and long waves travel at 0.60 km/s. But the long waves depend too much on distant couplings for that to be given as a value.", "The remaining notes are on the crystal's structure and ground state.", "The ground state's band edges weren't searched for again with spin–orbit coupling, so its gap with that may be too wide."]}, "run_times": {"this_property": ["r²SCAN+U single point, 16 runs (spin-polarised): from 26 s (20 atoms, 36 k-points) to 3.6 min (40 atoms, 18 k-points) on 16 vCPUs (Intel Xeon), summing to 23 min.", "r²SCAN+U single point (20 atoms, 36 k-points, spin-polarised): 2.0 min on 4 vCPUs (Intel Xeon).", "UppASD, classical Heisenberg Monte Carlo temperature scan with the model's ground state and spin waves (4 spins and 32 couplings per cell, supercells of some thousands of spins): 21 s on 16 vCPUs (Intel Xeon).", "Together these used 6.2 vCPU-hours."]}}